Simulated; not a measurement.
{"formula": "Ni9Rh2Cu", "space_group": "P4/mmm", "property": "plasma frequency and Fermi velocity", "method": {"name": "r²SCAN", "program": "The DFT code and BoltzTraP2 26.3.1", "known_error": "In our tests on 28 metals, its plasma frequencies missed the measured ones by 13% in the median and were mostly too high, most of all in the magnets Fe and FeSn, at 1.7 and 2.6 times the measured."}, "notes": ["BoltzTraP2 interpolated the bands from 2356 irreducible k-points. The sums over the Fermi surface are at 300 K, without spin–orbit coupling. The plasma frequency is Drude's, unscreened. All electrons are taken to have one mean free path λ, which isn't calculated. Correlations that make electrons heavier are left out.", "These are the figures of the magnetic order that is given, and can change much with that order.", "The remaining notes are on the crystal's structure and ground state.", "r²SCAN can give a metal moments that are too large, or that the real one lacks, and can choose the wrong order."], "caution": "The crystal's structure or ground state is in some doubt; see the notes after the results.", "structure": {"cell": {"a": 3.565, "c": 10.635}, "sites": [["Ni", "1a", 0, 0, 0], ["Ni", "2e", 0, 0.5, 0.5], ["Ni", "2g", 0, 0, 0.3326], ["Ni", "4i", 0, 0.5, 0.1617], ["Rh", "2h", 0.5, 0.5, 0.3279], ["Cu", "1c", 0.5, 0.5, 0]], "relaxed_in": "r²SCAN", "starting_structure": "a calculated one from the Alexandria database"}, "values": {"plasma_frequency_eV": 5.32, "rms_fermi_velocity_1e5_m_per_s": 3.64, "resistivity_times_mean_free_path_1e-16_ohm_m2": 8.41, "lowest_plasma_frequency_eV": 5.0, "highest_plasma_frequency_eV": 5.47, "resistivity_times_mean_free_path_along_best_axis_1e-16_ohm_m2": 7.52, "resistivity_times_mean_free_path_along_worst_axis_1e-16_ohm_m2": 11.0, "spin_polarisation_of_current_percent": 44}, "ground_state": {"method": "r²SCAN", "program": "dft", "energy_above_hull_meV_per_atom": 21, "magnetic_order": "ferromagnetic"}, "notes_on_the_results": {"notes": ["The plasma frequency is 5.47 eV in the ab plane and 5.00 along c, with a root mean square of 5.32.", "The resistivity times λ is 7.52 × 10⁻¹⁶ Ω m² in the ab plane and 11.0 along c, with a harmonic mean of 8.41.", "The mean plasma frequency is 4.51 eV for the majority spin and 2.82 eV for the minority spin, which add in squares. In these sums the two spins have 0.16 and 0.76 states per eV and atom, with root-mean-square velocities of 7.35 and 2.12 × 10⁵ m/s. With one relaxation time, the current's spin polarisation is 44%, in favour of the majority spin.", "The remaining notes are on the crystal's structure and ground state.", "The ground state leaves out spin–orbit coupling, which is strong on Rh, and can change or remove the moments, and with them the order and any gap."]}, "run_times": {"this_property": ["r²SCAN single point with band energies, 23 runs (12 atoms, 784 k-points, spin-polarised): from 19 s (bands at 160 k-points) to 68 s (bands at 177 k-points) on 16 vCPUs, summing to 14 min.", "BoltzTraP2, band interpolation and Boltzmann transport, 5 runs (12 atoms): from 29 s (27 bands, 355 irreducible k-points) to 66 s (27 bands, 2,356 irreducible k-points) on 4 vCPUs (AMD EPYC), summing to 3.1 min.", "Together these used 3.9 vCPU-hours."]}}